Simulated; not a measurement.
{"formula": "Li2CaPbBr6", "space_group": "R3", "property": "spin–orbit splittings at the band edges", "method": {"name": "r²SCAN with spin–orbit coupling", "program": "dft", "known_error": "In our tests on 11 semiconductors with no atom heavier than tellurium, r²SCAN's split-off energies were typically 5% under the measured ones (in Carrier and Wei, arXiv:cond-mat/0403409), while its gaps are usually too narrow, and its spin splittings have had only one test against measurement (Sakano et al., arXiv:1205.3005)."}, "notes": ["The bands, and so the gap, were made self-consistent with spin–orbit coupling, with no atom moved.", "The ground state's gap with the coupling is from another run, whose band edges were sought in another way.", "Coordinates of k are in the reciprocal axes of the conventional cell.", "The remaining notes are on the crystal's structure and ground state.", "Without spin–orbit coupling, the gap in r²SCAN+rVV10 of a halide of Tl or Pb is typically about 10% too narrow.", "With spin–orbit coupling a gap in r²SCAN+rVV10 is usually too narrow, so it needn't be nearer the real one than the gap without."], "values": {"r²SCAN_gap_without_the_coupling_eV": 4.0, "r²SCAN_gap_with_the_coupling_eV": 3.32, "valence_top_at": "near k = (0.25, −0.15, 0.05)", "conduction_bottom_at": "near k = (0, 0.06, 1.07)", "valence_spin_splitting_meV": 94, "conduction_spin_splitting_meV": 95, "conduction_spin_splitting_coefficient_α_eV_Å": 0.43}, "structure": {"cell": {"a": 7.13, "c": 19.148}, "sites": [["Li", "3a", 0, 0, 0], ["Li", "3a", 0, 0, 0.5016], ["Ca", "3a", 0, 0, 0.1959], ["Pb", "3a", 0, 0, 0.7002], ["Br", "9b", 0.0037, 0.3678, 0.2599], ["Br", "9b", 0.0067, 0.6158, 0.7615]], "relaxed_in": "r²SCAN+rVV10", "starting_structure": "a calculated one from the Alexandria database"}, "ground_state": {"method": "r²SCAN+rVV10", "program": "dft", "energy_above_hull_meV_per_atom": 25, "magnetic_order": "none"}, "notes_on_the_results": {"notes": ["Without the coupling, the conduction edge at the zone-boundary point k = (0, 0, 1.5) has three levels within 810 meV. With it, the second pair of levels there lies 1.30 eV higher than the first, and the third 1.73 eV higher. The closest fit to one threefold level has a split-off energy of 1.33 eV. That doesn't count as a value, since levels so far apart may be unrelated, and fit by chance.", "Without the coupling, the valence edge isn't a threefold level that lies clear of the other bands, so it gets no split-off energy.", "Spins at the valence edge: the band's two branches lie 94 meV apart. The edge is a valley away from the k-points at which time reversal makes them meet, so it has no linear coefficient. Of such points the band comes nearest to the edge at Γ, 170 meV lower, near which its branches part by 2αk, with α of 0.54 eV Å across [0 0 1] and next to nothing along it.", "Spins at the conduction edge: the band's two branches lie 95 meV apart. The edge lies 0.152 Å⁻¹ from the zone-boundary point k = (0, 0, 1.5), where time reversal makes them meet, and 22 meV lower than the band there. Near that point they part by 2αk, with a linear coefficient α of 0.43 eV Å across [0 0 1] and 0.30 along it. The edge's offset is partly in a direction with less splitting, and parts the levels only as 0.114 Å⁻¹ would at the largest α. The spins circle round the point at right angles to k, in Rashba's pattern. Their component along any one axis makes up at most 48% of their squared length, with each direction of k weighted by its splitting squared. But the spin–orbit field that splits the branches keeps less to one axis than the spins do, since they follow it more fully along some axes than along others. The field's share, which is the largest α² over the sum of α² along α's three principal axes, is 40%, and counts as the overall share. Rashba's pattern makes up 90% of the spins' squared length, with the same weights."]}, "run_times": {"this_property": ["r²SCAN single point, 2 runs (10 atoms): 12 s (50 k-points) and 20 s (162 k-points) on 4 vCPUs (Intel Xeon).", "r²SCAN single point with band energies, 3 runs (10 atoms, 50 k-points): from 17 s (bands at 30 k-points) to 26 s (bands at 41 k-points) on 4 vCPUs (Intel Xeon), summing to 63 s.", "r²SCAN+SOC single point with band energies (10 atoms, 50 k-points, with a search for the band edges over many further k-points): 24 s on 16 vCPUs (Intel Xeon).", "Together these used 13 vCPU-minutes."]}}